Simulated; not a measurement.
{"formula": "CdO", "space_group": "Fm-3m", "property": "orbital make-up of the electronic states", "method": {"name": "r²SCAN, with Löwdin's projections of the states", "program": "our DFT code", "known_error": "In our tests on 61 crystals, our DFT code and VASP agreed within 0.05 eV on a centre and 1 point on a share nine times in ten, but another choice of orbitals often changes a share by 10 to 60% of itself, and typically moves a centre by 0.1 eV, or by 0.3 for an early metal's d and 0.7 for a metal's p."}, "notes": ["Our DFT code projects the states on free atoms' orbitals, made orthogonal by Löwdin's method, and our own script averages over energy, so counts and shares are approximate.", "A shell's centre is the mean energy of the middle 80% of its filled states, over all its element's atoms, and its marks are the means around their 10% and 90% points. Its count includes its share of the bonds, so a formally empty shell has one too.", "What a shell has below the lowest energy that is counted, as in the 2s bands of N, O and F, is left out, so its count can be short.", "In our tests against measurement (in arXiv:1505.05245 and arXiv:2007.11150), r²SCAN put the d states of Zn and Cd 1.6 to 3.2 eV too high.", "Energies are from the valence-band top, and states are counted down to −12 eV, or −17 for Cd 4d. A shell may have gaps between its marks, so its centre is a mean and needn't be a level. Weight in a distant band can pull a mark far out, and the centre too.", "The shares of the highest filled and the lowest empty state are means over any states that are degenerate with them. Those within 0.3 eV can differ, since a flatter band nearby can outweigh that state.", "The remaining notes are on the crystal's structure and ground state.", "The gap of an oxide of Zn, Cd, In or tetravalent Sn in r²SCAN is often half the real one."], "caution": "Some of these results are doubtful; see the notes after them.", "structure": {"cell": {"a": 4.706}, "sites": [["Cd", "4a", 0, 0, 0], ["O", "4b", 0.5, 0.5, 0.5]], "relaxed_in": "r²SCAN", "starting_structure": "a measured one from the Crystallography Open Database"}, "values": {"filled_shells": {"Cd 4d": {"electrons_per_atom": 9.9, "centre_eV": -6.77, "lower_mark_eV": -7.3, "upper_mark_eV": -5.4}, "O 2p": {"electrons_per_atom": 5.3, "centre_eV": -2.15, "lower_mark_eV": -5.6, "upper_mark_eV": -0.5}}, "shares_within_0.3_eV_of_the_valence_band_top_percent": {"O 2p": 86, "Cd 4d": 13, "the rest": 1}, "shares_within_0.3_eV_of_the_conduction_band_bottom_percent": {"O 2p": 10, "the rest": 90}, "shares_of_the_highest_filled_state_percent": {"O 2p": 86, "Cd 4d": 13, "the rest": 1}, "shares_of_the_lowest_empty_state_percent": {"the rest": 100}}, "ground_state": {"method": "r²SCAN", "program": "our DFT code", "energy_above_hull_meV_per_atom": 0, "magnetic_order": "none"}, "notes_on_the_results": {"notes": ["At the conduction-band bottom the band is so light that few k-points lie near it, so the shares within 0.3 eV of it may be off by 10 points.", "The rest of the states lies in shells that aren't named, such as most elements' outer s, or in no orbital, as between the atoms. At the conduction-band bottom it is so large that the named shells are a poor description. Most metals' empty p shells aren't projected on, so their neighbours' counts and shares take in part of that weight.", "The remaining notes are on the crystal's structure and ground state.", "Learned potentials relaxed some other structures of this formula and put them higher, and DFT didn't calculate them, so one may still be lower."]}, "run_times": {"this_property": ["Our DFT code, r²SCAN single point with density of states (2 atoms, 13×13×13 k-mesh, 20×20×20 k-mesh for the density of states): 6 s on 4 vCPUs (AMD EPYC)."]}}